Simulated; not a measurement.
{"formula": "Au2Zn2In", "space_group": "P4/mbm", "property": "Bader charges", "method": {"name": "r²SCAN, with Bader's analysis of the density", "program": "our DFT code", "known_error": "In our tests on over 100 crystals, our DFT code's and VASP's mean charges of an element differed by 0.01 e in the median, and by about 0.3 e at most, in perchlorates, where our DFT code's match a calculation with all the electrons."}, "notes": ["A Bader charge is not an oxidation state: in a salt it's usually smaller, and in an alloy it also counts how the atoms share the space.", "Our own script averages the atoms' charges, and gives any maximum of the density on a bond between two like atoms of a non-metal or metalloid to those atoms.", "Electrons between the atoms, as in an electride, count as an atom's unless the density has a maximum there.", "The values leave out spin–orbit coupling."], "structure": {"cell": {"a": 7.871, "c": 2.895}, "sites": [["Au", "4g", 0.1689, 0.6689, 0], ["Zn", "4h", 0.3733, 0.8733, 0.5], ["In", "2a", 0, 0, 0]], "relaxed_in": "r²SCAN", "starting_structure": "a calculated one from the Alexandria database"}, "values": {"mean_charges_e": {"Au": -0.73, "Zn": 0.51, "In": 0.46}, "mean_basin_volumes_Å3": {"Au": 21.9, "Zn": 12.9, "In": 20.2}}, "ground_state": {"method": "r²SCAN", "program": "our DFT code", "energy_above_hull_meV_per_atom": 84, "magnetic_order": "none"}, "run_times": {"this_property": ["Our DFT code, r²SCAN single point with Bader charges (10 atoms, 500 k-points): 36 s on 4 vCPUs (Intel Xeon)."]}}